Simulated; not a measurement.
{"formula": "BiGa2S4", "space_group": "P4/nnc", "property": "point defect", "of": {"defect": "Cl on S's site"}, "method": {"name": "HSE06 supercell at one k-point, with the atoms held where r²SCAN left them after a search in PBEsol, and corrected for its size", "program": "VASP 6.6.1, with our DFT code for the band gap and the permittivities, and pydefect 0.10.1 for the correction"}, "notes": ["Charges from +1 to −3 were calculated, in a supercell of 56 atoms whose images lie 10.7 Å apart. There, at one mean-value k-point, away from Γ, VASP relaxed 15 defect structures with PBEsol, and then, with r²SCAN, the best at each charge that the defect held. A relaxation stops, often at its first step in the second functional, once it is predicted to gain under 4 meV more in the first or 8 meV in the second, and that gain is counted. One that runs out of steps may have up to 50 meV left. The size correction (after Kumagai and Oba) uses a static permittivity of 9.1 to 17.3 by axis.", "Only the nearest neighbours are listed, so longer bonds may be left out.", "In such a compound of Bi, HSE06's gap may be too wide as well as too narrow, and the levels' depths err with it.", "The remaining notes are on the crystal's structure and ground state.", "Without spin–orbit coupling, the gap in r²SCAN of a compound of Pb, Bi or Po can be far wider than the real one, as it is in PbTe and Bi₂Te₃.", "With spin–orbit coupling a gap in r²SCAN is usually too narrow, so it needn't be nearer the real one than the gap without."], "caution": "Some of these results are doubtful; see the notes after them.", "structure": {"origin_choice": 2, "cell": {"a": 7.594, "c": 12.113}, "sites": [["Bi", "4e", 0.25, 0.25, 0.1201], ["Ga", "4c", 0.25, 0.75, 0.75], ["Ga", "4d", 0.25, 0.75, 0], ["S", "16k", 0.0891, 0.5903, 0.6252]], "relaxed_in": "r²SCAN", "starting_structure": "a calculated one from the Materials Project"}, "values": {"host_band_gap_eV": 3.3, "stable_charges": null, "transition_levels": [{"charges": "+1/-1", "above_valence_band_eV": 2.31, "below_conduction_band_eV": 0.99}, {"charges": "-1/-3", "above_valence_band_eV": null, "below_conduction_band_eV": null}]}, "ground_state": {"method": "r²SCAN", "program": "our DFT code", "energy_above_hull_meV_per_atom": 0, "magnetic_order": "none"}, "notes_on_the_results": {"notes": ["VASP then ran HSE06 on six of the defect's structures and on the perfect cell, with the atoms held. Those are the states that were stable in r²SCAN or might become so, and the hybrid hasn't tested any other charge. The valence-band top is the perfect cell's highest level, moved by r²SCAN's step from its k-point to the true top, and the gap of 3.3 eV is HSE06's by our DFT code. These values leave out spin–orbit coupling, which narrows the ground state's gap by 0.84 eV.", "The study in r²SCAN has these doubts. At a charge of −3, but for the move of the conduction-band bottom to HSE06's, electrons are bound hardly more deeply than in the perfect crystal, if at all, and may lie on the host. So that charge isn't counted. Whether a charge more negative than −1 is stable isn't known, since that turns on an energy that this method can't give. The hybrid ran only on its structures, so a level beside a charge of −3 isn't settled here either.", "As the Fermi level rises through the gap, the defect's charge seems to go from +1 to −1, then −3. (+1/−1) lies 2.31 eV above the valence-band top and 0.99 eV below the conduction-band bottom. It takes more than one electron at once (negative U), and there the charge 0 lies 0.31 eV higher. (−1/−3) isn't settled, and came out 2.80 eV above the valence-band top and 0.50 eV below the conduction-band bottom. It takes more than one electron at once (negative U), and there the charge −2 lies 0.20 eV higher.", "Counting from the valence-band top, the study from r²SCAN's energies, in the same gap, has (+1/−1) at 2.25 eV; (−1/−3) at 2.76 eV. Not all of that study's levels are settled.", "At a charge of +1, it has 2 Ga at 2.39 Å, where S had 2 Ga at 2.29 Å. At a charge of −1, it has 1 Ga at 2.25 Å, where S had 2 Ga at 2.29 Å (of which 1 Ga is now 2.89 Å away), and lies 1.3 Å off the site, and one Ga atom has moved 0.7 Å towards the defect's site. At a charge of −3, it has 2 Bi at 2.75 to 3.24 Å, 1 S at 3.12 Å and 2 Ga at 3.19 to 3.34 Å, where S had 2 Ga at 2.29 Å and 1 Bi at 2.85 Å, and lies 1.5 Å off the site, and one Bi atom has moved 1.4 Å towards the defect's site."], "on_the_method": {"known_error": "Twenty donors' levels were 0.13 eV from measured ones on average, but the eight deeper than 0.1 eV were 0.3 off and the worst 1.2."}}, "run_times": {"this_property": ["Our DFT code, r²SCAN single point (28 atoms, 18 k-points): 13 s on 4 vCPUs (Intel Xeon 6975P-C).", "Our DFT code, HSE06 single point with band energies (28 atoms, 18 k-points, bands at 4 k-points): 2.9 min on 32 vCPUs (AMD EPYC).", "Our DFT code, r²SCAN single point with band energies (28 atoms, 32 k-points, bands at 4 k-points): 20 s on 4 vCPUs (Intel Xeon 6975P-C).", "Our DFT code, r²SCAN DFPT Γ-point phonons, permittivity and Born charges with their ground state (28 atoms, 18 k-points, further k-points of its own for the field's response): 98 s on 16 vCPUs (AMD EPYC).", "pydefect, finite-size charge corrections, 39 runs: 2 to 5 s each on 4 vCPUs, summing to 1.9 min.", "Its runs, timed or not, include those on the perfect crystal, and the semilocal search for the defect's structures."]}}